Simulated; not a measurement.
{"formula": "Ca6Zn5Sn", "space_group": "Immm", "property": "optical response and colour of a metal", "method": {"name": "r²SCAN", "program": "dft", "known_error": "In our tests on 21 metals, its reflectance near 633 nm missed the measured one by 4 percentage points in the median, but by 19 to 28 in copper, TiN and AuAl₂, and in an earlier test by 38 in VN."}, "notes": ["The spectrum is that of independent particles, without local fields or spin–orbit coupling. The free electrons' damping isn't calculated, but taken as 0.1 eV. The transitions between bands are smeared by 0.1 eV, and their lifetimes, which would smooth peaks and dips, are left out.", "A reflectance is a flat surface's at normal incidence, and the colour is that of its mirror reflection in daylight. They and ε are means over polarisations. The film is free-standing and has that mean ε, and the sunlight is AM1.5G. The sphere is far smaller than the wavelength, and a value for a range is a mean over photon energy.", "The lowest plasmon is taken as the first energy at which ε₁ rises through zero with an ε₂ under 2, or under 5 if that zero is sharp. The strongest peak of energy loss can lie far higher. Over 8 eV ε₁ often grazes zero, so the plasmon can be many eV wide, and another zero could have counted. Its energy hasn't been tested against measurement."], "structure": {"cell": {"a": 5.181, "b": 7.459, "c": 15.58}, "sites": [["Ca", "4g", 0, 0.2419, 0], ["Ca", "8l", 0, 0.2538, 0.3311], ["Zn", "2b", 0, 0.5, 0.5], ["Zn", "4i", 0, 0, 0.166], ["Zn", "4j", 0.5, 0, 0.3329], ["Sn", "2c", 0.5, 0.5, 0]], "relaxed_in": "r²SCAN", "starting_structure": "a calculated one from the Alexandria database"}, "values": {"unscreened_plasma_energy_of_free_electrons_eV": 4.63, "least_unscreened_plasma_energy_over_polarisations_eV": 3.82, "polarisation_of_plasmon_and_onset": "along c", "lowest_plasmon_eV": 11.71, "interband_onset_eV": null, "reflectance_percent": {"450 nm": 55, "550 nm": 57, "633 nm": 55, "650 nm": 56}, "permittivity_at_633_nm": {"ε1": -4.8, "ε2": 12}, "interband_ε2": {"0.5 eV": 60, "0.75 eV": 25, "1 eV": 19, "1.25 eV": 11, "1.5 eV": 12, "2 eV": 12, "3 eV": 6.5, "5 eV": 4.0}, "plasmonic_quality_−ε1/ε2_at_633_nm": 0.41, "colour_CIELAB": {"L*": 80, "a*": -1, "b*": 1, "C*": 2}, "sunlight_absorbed_by_an_opaque_piece_percent": 34, "daylight_through_a_10_nm_film_percent": 36, "width_of_hyperbolic_range_eV": 0.0, "absorption_of_a_small_sphere_in_water_um2_per_um3": {"400 to 700 nm": 28, "700 to 1350 nm": 7.3}, "mean_interband_ε2_from_800_to_2500_nm": 22}, "ground_state": {"method": "r²SCAN", "program": "dft", "energy_above_hull_meV_per_atom": 65, "magnetic_order": "none"}, "notes_on_the_results": {"notes": ["The free electrons' plasma energy is 4.63 eV (4.8 along a, 3.8 along b and 5.1 along c). The plasmon is given for light polarised along c, where the crystal conducts best. With the transitions between bands, the lowest plasmon lies at 11.71 eV, where that polarisation's ε₁ rises through zero and ε₂, with the free electrons' part, is 0.23.", "Up to 8 eV, the mean ε₂ of the transitions between bands has a local peak of 2.8 at 7.4 eV. For light polarised along c, the ε₂ of the transitions between bands is already over 1 at 0.3 eV, the lowest energy that is looked at, so no onset is given. A clear window, in which it stays under 1 just above the plasmon, is looked for only where the plasmon lies under 5 eV.", "At 633 nm, depending on the polarisation, it reflects 54% along a, 58% along b and 52% along c, a contrast of 6 points.", "The absorption of a small sphere of it in water has no strong, clear peak between 0.5 and 5 eV, but rises to 117 μm² per μm³ by 5 eV. The sphere's plasmon needs ε₁ near −3.5 and a small ε₂."]}, "run_times": {"this_property": ["r²SCAN single point with independent-particle optics (12 atoms, 192 k-points, 96-point k-mesh for the optics, 183 bands, k·p interpolation between the k-points): 2.2 min on 4 vCPUs (AMD EPYC)."]}}